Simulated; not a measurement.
{"formula": "SiS2", "space_group": "P-3m1", "property": "quasiparticle band gap", "method": {"name": "G₀W₀ from r²SCAN, without phonons or spin–orbit coupling", "program": "dft", "known_error": "In our tests on 44 semiconductors without heavy atoms, none an oxide, G₀W₀ from r²SCAN missed the measured band gap by 0.15 eV on average, and was more often too wide."}, "notes": ["Excitons absorb light below this gap: by some tens of meV in a covalent semiconductor, by up to several tenths of an eV in an oxide, and by 1 to 4 eV where molecular ions or separate groups, such as NO₂⁻ or VO₄³⁻, hold them.", "The DFT code gives the quasiparticle levels, and our own scripts extrapolate them in plane waves and k-points and interpolate them onto a denser mesh of k-points.", "Coordinates of k are in the reciprocal axes of the conventional cell."], "caution": "Some of these results are doubtful; see the notes after them.", "structure": {"cell": {"a": 3.281, "c": 5.894}, "sites": [["Si", "1a", 0, 0, 0], ["S", "2d", "1/3", "2/3", 0.2229]], "relaxed_in": "r²SCAN+rVV10", "starting_structure": "a calculated one from the Open Quantum Materials Database"}, "values": {"band_gap_eV": 2.74, "gap_type": "indirect", "valence_top_at": "near k = (0.16, 0, 0.09)", "conduction_bottom_at": "M", "least_direct_gap_eV": 3.32, "least_direct_gap_at": "M", "numerical_error_eV": 0.06, "quasiparticle_weight_at_valence_top": 0.78, "quasiparticle_weight_at_conduction_bottom": 0.8, "gap_between_the_same_states_in_r²SCAN_eV": 1.74, "gap_between_the_same_states_with_bare_exchange_eV": 7.9}, "ground_state": {"method": "r²SCAN+rVV10", "program": "dft", "energy_above_hull_meV_per_atom": 98, "band_gap_eV": 1.7, "magnetic_order": "none"}, "notes_on_the_results": {"notes": ["Those differ slightly, which adds to the error of any difference between the runs, and can by itself fail a check.", "G₀W₀ starts from r²SCAN without rVV10, whose gap on this structure is 1.73 eV.", "On 144 k-points, with the screening and the empty bands cut off at 100 eV, G₀W₀'s gap is an unconverged 2.55 eV. Extrapolating the mesh, from 72 and 144 points, changes that by +0.01 eV. Extrapolating the basis, by runs with harder PAW files and cutoffs of up to 600 eV on a coarser mesh, changes it by +0.17 eV. An edge lies between the mesh's points, where the correction is interpolated. The numerical error is about ±0.06 eV, mostly from the basis.", "The remaining notes are on the crystal's structure and ground state.", "The crystal lies 98 meV per atom above another structure of this formula, one from the Materials Project in space group P2_1/c.", "Another structure of this formula, a measured one (COD 1010272) in space group Ibam, whose strongest bonds, judged by their lengths, form chains, lies 91 meV per atom below the crystal."]}, "run_times": {"this_property": ["G₀W₀@r²SCAN quasiparticle energies with their ground state, 3 runs (3 atoms, 133 bands, 100 eV screening cutoff): from 5 s (9 k-points) to 12 s (144 k-points) on 4 vCPUs (AMD EPYC), summing to 25 s.", "G₀W₀@r²SCAN quasiparticle energies with their ground state, 3 runs (3 atoms, 9 k-points): from 18 s (531 bands, 260 eV screening cutoff) to 3.0 min (1,842 bands, 600 eV screening cutoff) on 4 vCPUs (AMD EPYC), summing to 4.7 min.", "r²SCAN+rVV10 single point with band energies (3 atoms, 196 k-points, bands at 26 k-points): 4 s on 4 vCPUs (Intel Xeon Platinum 8488C).", "Together these used 21 vCPU-minutes."]}}